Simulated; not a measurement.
{"formula": "Cu2InBS4", "space_group": "I-4", "property": "electric field gradients and quadrupole couplings", "method": {"name": "r²SCAN", "program": "dft", "known_error": "In our tests on 74 crystals, 83 quadrupole couplings of various elements lay typically 10% from the measured ones, and within 25% four times in five, though small ones can be far off."}, "notes": ["The gradients are for atoms at rest. Vzz is the tensor's principal value of largest size. A coupling is the size of eQVzz/h, for the isotope's tabulated quadrupole moment Q (Stone, IAEA, INDC(NDS)-0833, 2021). A site's number counts its element's sites in the structure's order.", "Spin–orbit coupling is left out, which can move the gradients at and beside In. In our tests it moved some heavy elements' by next to nothing, and Bi's in Bi₂Se₃ by over half.", "The remaining notes are on the crystal's structure and ground state.", "r²SCAN puts Cu's and Ag's filled d levels too high, so such a compound's gap is typically 0.6 to 1.1 eV too narrow, and can close."], "values": {"sites": {"Cu1": {"Vzz_1e21_V_per_m2": -1.53, "asymmetry": 0.0, "Vzz_axis": "along c", "isotope": "63Cu", "quadrupole_coupling_size_MHz": 8.16, "highest_NQR_line_MHz": 4.08}, "Cu2": {"Vzz_1e21_V_per_m2": 4.95, "asymmetry": 0.0, "Vzz_axis": "along c", "isotope": "63Cu", "quadrupole_coupling_size_MHz": 26.3, "highest_NQR_line_MHz": 13.2}, "In": {"Vzz_1e21_V_per_m2": -3.82, "asymmetry": 0.0, "isotope": "115In", "quadrupole_coupling_size_MHz": 71.3, "highest_NQR_line_MHz": 11.9}, "B": {"Vzz_1e21_V_per_m2": 0.01, "asymmetry": 0.0, "isotope": "11B", "quadrupole_coupling_size_MHz": 0.01, "highest_NQR_line_MHz": 0.005}, "S": {"Vzz_1e21_V_per_m2": 9.2, "asymmetry": 0.76, "isotope": "33S", "quadrupole_coupling_size_MHz": 15.4, "highest_NQR_line_MHz": 8.43}}}, "structure": {"cell": {"a": 5.22, "c": 10.254}, "sites": [["Cu", "2a", 0, 0, 0], ["Cu", "2c", 0, 0.5, 0.25], ["In", "2b", 0, 0, 0.5], ["B", "2d", 0, 0.5, 0.75], ["S", "8g", 0.2026, 0.2654, 0.8565]], "relaxed_in": "r²SCAN", "starting_structure": "a calculated one, made by putting other elements into a structure from the Materials Project or the Crystallography Open Database and relaxing it with the learned potential PET-OMat"}, "ground_state": {"method": "r²SCAN", "program": "dft", "energy_above_hull_meV_per_atom": 27, "magnetic_order": "none"}, "notes_on_the_results": {"notes": ["By Löwdin's projections, Cu1's d orbitals hold 9.80 electrons, and dxy + dx²−y² − (dxz + dyz)/2 − dz² is +0.02, with z along the axis of Vzz; Cu2's d orbitals hold 9.82 electrons, and dxy + dx²−y² − (dxz + dyz)/2 − dz² is −0.01, with z along the axis of Vzz. These counts move charge from anions to cations, so they compare only between sites with like neighbours, and to about 0.03 electron. A positive imbalance makes Vzz more positive, but uneven p orbitals, which aren't counted, often outweigh it."]}, "run_times": {"this_property": ["r²SCAN single point with electric field gradients (8 atoms, 245 k-points): 13 s on 4 vCPUs (Intel Xeon).", "r²SCAN single point (8 atoms, 245 k-points): 15 s on 4 vCPUs (Intel Xeon).", "Together these used 1.9 vCPU-minutes."]}}